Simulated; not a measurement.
{"formula": "C12H8N2O9P2VZn2", "space_group": "P-1", "property": "relaxed structure and formation energy", "method": {"name": "r²SCAN+rVV10", "program": "dft", "known_error": "On molecular and organic crystals with hydrogen in our tests, none with a Hubbard U, it put 14 formation energies 0.1 eV per atom below their measured enthalpies, and made volumes 5% too small, on average. Its competing phases and elements may have used any of our builds. Put on one zero, their energies agreed within 0.13 meV per atom in nine of ten, but about one magnetic run in fifty ended in another state."}, "notes": ["The hull is built from a list of measured and predicted phases of these elements, in the same method. Most of those were relaxed by a learned potential and then loosely by DFT, which in a few left the potential's cell as it was.", "In our tests the cohesive energies of 22 transition metals missed by 0.4 eV per atom on average, and a compound carries its elements' errors in proportion.", "The formation energy leaves out zero-point energy, which matters with so much hydrogen.", "An organic compound can lie far above the hull and still keep, since its bonds change only over high barriers.", "The groups are judged by their atoms' distances, and leave out bonds to metals.", "A label such as N1 counts that element's sites, in the structure's order.", "Our list of phases has no other structure of this formula, so none was compared.", "Without a U, the gap in r²SCAN+rVV10 of a compound with moments on an open d shell can be several times too narrow.", "r²SCAN+rVV10 can choose the wrong magnetic order, or give one to a crystal that really has none."], "caution": "Some of these results are doubtful; see the notes after them.", "values": {"formation_energy_eV_per_atom": -0.895, "energy_above_hull_meV_per_atom": 142, "cohesive_energy_eV_per_atom": 5.39, "band_gap_eV": 1.36, "gap_is_direct": true, "least_direct_gap_eV": 1.36, "density_g_per_cm3": 2.47, "volume_Å3_per_atom": 10.61, "magnetic_order": "ferromagnetic", "kind_of_order_is_decided_in_this_method": false, "net_moment_μB_per_formula_unit": 1.0, "covalent_groups_of_non_metals_per_formula_unit": {"C12H8N2": 1, "PO4": 2}, "dimensions_of_bonding": 2, "is_polar": false, "nearest_neighbours_Å": {"H–C": 1.08, "N–C": 1.32, "C–C": 1.36, "P–O": 1.51, "V–O": 1.59, "Zn–O": 1.89}, "neighbours": {"N1 and N2": "2 C at 1.32 to 1.35 Å (119° apart) and 1 Zn at 2.05 to 2.12 Å", "H1, H2, H3, H4, H5, H6, H7 and H8": "1 C at 1.08 to 1.09 Å", "Zn1": "3 O (1 at 1.95, 1 at 2.04 and 1 at 2.09 Å) and 2 N at 2.05 and 2.12 Å [ZnO₃N₂ trigonal bipyramid]", "Zn2": "4 O at 1.89 to 1.99 Å [ZnO₄ tetrahedron, angles 102 to 120°]", "V": "5 O (1 at 1.59 and 4 at 1.94 to 2.02 Å) [VO₅ square pyramid]", "C1, C5, C7, C10, C11 and C12": "1 H at 1.08 to 1.09 Å and 2 C at 1.36 to 1.43 Å (C–C–C 119 to 121°)", "C2 and C4": "1 N at 1.35 Å and 2 C at 1.41 to 1.43 Å", "C3 and C9": "3 C at 1.41 to 1.43 Å", "C6 and C8": "1 H at 1.08 Å, 1 N at 1.32 to 1.33 Å and 1 C at 1.40 Å (N–C–C 122°)", "P1 and P2": "4 O at 1.51 to 1.58 Å", "O1 and O4": "1 P at 1.53 to 1.54 Å and 1 V at 1.94 Å (P–O–V 134 to 139°)", "O2 and O8": "1 P at 1.58 Å, 1 V at 2.01 to 2.02 Å and 1 Zn at 1.99 to 2.04 Å", "O3, O7 and O9": "1 P at 1.51 to 1.53 Å and 1 Zn at 1.89 to 1.95 Å (P–O–Zn 122 to 139°)", "O5": "1 P at 1.56 Å and 2 Zn at 1.96 and 2.09 Å", "O6": "1 V at 1.59 Å"}, "shortest_distances_of_other_pairs_Å": {"Zn–Zn": 3.45, "Zn–V": 3.58}, "lowest_mixture_of_other_formulas": [{"formula": "C", "share_of_atoms": 0.326}, {"formula": "NH4Zn(NH3)PO4", "space_group": "P2_1/c", "share_of_atoms": 0.292, "formation_energy_eV_per_atom": -1.19}, {"formula": "NH4Zn4(NH3)(PO4)3", "space_group": "P-1", "share_of_atoms": 0.233, "formation_energy_eV_per_atom": -1.649, "structure_is_from": "the Materials Project"}, {"formula": "V4O3(PO4)2", "space_group": "P-1", "share_of_atoms": 0.094, "formation_energy_eV_per_atom": -2.635, "structure_is_from": "our own calculations"}, {"formula": "CH4", "space_group": "I-43m", "share_of_atoms": 0.035, "formation_energy_eV_per_atom": -0.258, "structure_is_from": "the Materials Project"}, {"formula": "ZnV2O4", "space_group": "Fd-3m", "share_of_atoms": 0.019, "formation_energy_eV_per_atom": -2.444, "structure_is_from": "the Materials Project"}], "energy_above_that_mixture_meV_per_atom": 142}, "structure": {"cell": {"a": 7.882, "b": 9.039, "c": 11.683, "alpha": 82.07, "beta": 72.02, "gamma": 75.22}, "sites": [["N", "2i", 0.0786, 0.2731, 0.3408], ["N", "2i", 0.1328, 0.4566, 0.7087], ["H", "2i", 0.0295, 0.099, 0.6682], ["H", "2i", 0.1928, 0.2775, 0.8293], ["H", "2i", 0.2392, 0.6808, 0.2598], ["H", "2i", 0.2801, 0.9783, 0.4966], ["H", "2i", 0.2994, 0.0935, 0.2869], ["H", "2i", 0.4424, 0.4395, 0.3067], ["H", "2i", 0.4573, 0.1321, 0.6789], ["H", "2i", 0.4706, 0.7644, 0.5386], ["Zn", "2i", 0.0651, 0.3809, 0.1761], ["Zn", "2i", 0.4773, 0.2469, 0.9663], ["V", "2i", 0.2221, 0.8647, 0.8462], ["C", "2i", 0.0439, 0.1487, 0.5766], ["C", "2i", 0.0542, 0.6562, 0.5663], ["C", "2i", 0.079, 0.7151, 0.4454], ["C", "2i", 0.1696, 0.5136, 0.5932], ["C", "2i", 0.1816, 0.081, 0.4812], ["C", "2i", 0.1943, 0.1455, 0.364], ["C", "2i", 0.2223, 0.6337, 0.3521], ["C", "2i", 0.232, 0.3224, 0.7363], ["C", "2i", 0.3103, 0.4362, 0.4993], ["C", "2i", 0.3338, 0.4998, 0.3782], ["C", "2i", 0.38, 0.2404, 0.6503], ["C", "2i", 0.4194, 0.2972, 0.5319], ["P", "2i", 0.2159, 0.0392, 0.0739], ["P", "2i", 0.2771, 0.5759, 0.9475], ["O", "2i", 0.0245, 0.0328, 0.1571], ["O", "2i", 0.1375, 0.6672, 0.8769], ["O", "2i", 0.1829, 0.5388, 0.0778], ["O", "2i", 0.2286, 0.0202, 0.9424], ["O", "2i", 0.2511, 0.201, 0.0771], ["O", "2i", 0.3451, 0.8861, 0.7111], ["O", "2i", 0.3576, 0.9187, 0.1212], ["O", "2i", 0.3779, 0.7096, 0.9353], ["O", "2i", 0.4052, 0.4389, 0.8816]], "relaxed_in": "r²SCAN+rVV10", "before_relaxation": {"source": "a measured one from the Crystallography Open Database", "space_group": "P-1", "cell": {"a": 7.966, "b": 9.082, "c": 11.832, "alpha": 81.42, "beta": 71.3, "gamma": 75}, "sites": [["N", "2i", 0.0793, 0.2715, 0.3389], ["N", "2i", 0.1337, 0.4594, 0.7083], ["H", "2i", 0.0402, 0.1023, 0.651], ["H", "2i", 0.2079, 0.2838, 0.8134], ["H", "2i", 0.2327, 0.6775, 0.2747], ["H", "2i", 0.2693, 0.9922, 0.4901], ["H", "2i", 0.2855, 0.0971, 0.2977], ["H", "2i", 0.4207, 0.4552, 0.3157], ["H", "2i", 0.4512, 0.1521, 0.6695], ["H", "2i", 0.486, 0.7519, 0.5278], ["Zn", "2i", 0.0623, 0.3791, 0.1736], ["Zn", "2i", 0.4796, 0.2488, 0.9686], ["V", "2i", 0.2188, 0.8662, 0.8497], ["C", "2i", 0.0497, 0.1463, 0.5736], ["C", "2i", 0.0517, 0.6589, 0.5673], ["C", "2i", 0.0745, 0.7174, 0.4474], ["C", "2i", 0.1698, 0.5157, 0.5918], ["C", "2i", 0.1846, 0.0801, 0.4776], ["C", "2i", 0.1947, 0.1447, 0.3614], ["C", "2i", 0.2168, 0.6376, 0.3536], ["C", "2i", 0.2347, 0.3251, 0.7346], ["C", "2i", 0.3076, 0.44, 0.4987], ["C", "2i", 0.3288, 0.5049, 0.378], ["C", "2i", 0.3803, 0.2439, 0.6478], ["C", "2i", 0.4173, 0.3007, 0.5305], ["P", "2i", 0.2153, 0.0393, 0.0737], ["P", "2i", 0.2757, 0.5766, 0.9474], ["O", "2i", 0.0246, 0.0345, 0.1578], ["O", "2i", 0.1402, 0.6661, 0.876], ["O", "2i", 0.1789, 0.5376, 0.076], ["O", "2i", 0.2253, 0.0223, 0.9439], ["O", "2i", 0.2523, 0.1995, 0.0761], ["O", "2i", 0.3441, 0.8894, 0.7156], ["O", "2i", 0.356, 0.9172, 0.1185], ["O", "2i", 0.3737, 0.7101, 0.9368], ["O", "2i", 0.4055, 0.4406, 0.8834]]}}, "measured": ["Measured at 88 K: a = 7.966 Å, b = 9.082 Å, c = 11.832 Å, α = 81.42°, β = 71.30° and γ = 75.00° (J. Chem. Soc., Dalton Trans., 2002; COD 7010809). The relaxed volume is 2.2% smaller. In the measured cell, the relaxed fractional coordinates put every atom but H within 0.07 Å of its measured place, and every H within 0.21 Å. A measured place of H is often rough, above all where it was found with X-rays, which hardly see H and put it too near the atom that it is bonded to."], "notes_on_the_results": {"notes": ["DFT reaches this structure both by itself and after a learned potential has taken the relaxation's first steps. No distortion of lower symmetry was looked for, except any that an order of spins or orbitals brings, so the crystal may be unstable against one.", "The lowest orders that were compared lie within 1 meV per magnetic atom of each other, so in this method the crystal would order only below about 10 K, if at all, unless other pairs of spins couple more strongly.", "Through its 2 N and 3 O, Zn1 shares corners with 1 Zn (Zn–O–Zn 117°), 1 V and 3 P. Through its 4 O, Zn2 shares corners with 1 Zn (Zn–O–Zn 117°), 1 V and 4 P. Through its 5 O, V shares an edge with 1 P, and corners with 2 Zn and 2 P. Through its 4 O, P1 shares corners with 3 Zn and 2 V. Through its 4 O, P2 shares an edge with 1 V, and corners with 4 Zn. That count leaves out C.", "The strongest bonds, judged by their lengths, form layers, and the shortest contact between those is H–O at 2.19 Å. Between atoms other than H it is C–O at 3.16 Å.", "The formation energy is relative to N₂ molecules, H₂ molecules, hcp Zn, bcc V, graphite, black P (measured enthalpies usually start from red P or else from white P, which lies higher) and O₂ molecules.", "The magnetic order is undecided, since the lowest states are too close to rank with confidence.", "The band gap is direct, at Γ. Both edges of the gap belong to the majority spin."]}, "run_times": {"relaxation_and_ground_state": ["The learned potential PET-OMat, first guess at the structure, which DFT may not use (72 atoms): 39 s on 4 vCPUs (AMD EPYC).", "r²SCAN+rVV10 single point, 25 runs: from 12 s (72 atoms, 18 k-points, light settings) to 38 s (144 atoms, 9 k-points, spin-polarised, light settings) on 16 vCPUs (AMD EPYC), summing to 10 min.", "r²SCAN+rVV10 relaxation, 4 runs (72 atoms, spin-polarised): from 59 s (12 k-points, 11 steps) to 2.0 min (60 k-points, 2 steps) on 16 vCPUs (AMD EPYC), summing to 5.4 min.", "r²SCAN+rVV10 single point with band energies, 2 runs (72 atoms, 60 k-points, spin-polarised): 64 s (bands at 7 k-points) and 3.1 min (bands at 95 k-points) on 16 vCPUs (AMD EPYC).", "Together these used 5.3 vCPU-hours."]}}